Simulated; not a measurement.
{"material": "Rh on BAs(001)", "family": "semiconductors under one contact", "design": {"semiconductor": "BAs", "face": "(001)", "contact": "Rh"}, "name": "Rh on BAs(001)", "semiconductor": "BAs", "semiconductor_face": "(001)", "contact": "Rh", "contact_structure": "fcc", "contact_space_group": "Fm-3m", "spin": "none, so any magnetic order is left out", "terminating_element": null, "segregated_element": null, "method": "Periodic cells of alternating semiconductor and contact, each with two interfaces and its own orientation of the contact, which takes the strain. The learned potential PET-MAD chose each cell's endings and arrangement. Our DFT code then relaxed all but the semiconductor's middle in r²SCAN (PAW, 480 eV). A barrier joins r²SCAN's Fermi level to the bulk's HSE06 band edges through the electrostatic potential in that middle, with spin–orbit coupling in the valence edge. It and the interface energy are means of the cell's two interfaces. The interface energy is against the bulk semiconductor and the strained contact, whose strain energy is the learned potential's, at the chemical potentials given, which are in the middle of any range that is left free, and against the pure element for any added atoms. That with no reservoir has each cell at the potentials that favour it least, of those that the two crystals allow. A relaxation has settled once its forces are under 0.12 eV/Å and the next step promises under 0.03 eV, or once they are under 0.35 eV/Å and two steps have gained under 0.03 eV.", "check_against_measurements": {"summary": "The calculated electron barriers were compared with 84 published values, for cleanly laid metals and a few silicides on 16 semiconductors, and their difference between two semiconductors under one contact was 0.42 eV off (root mean square), or 0.38 eV without two partly finished cases. Diamond, SiC, GaN and ZnO were then set aside, as their barriers had been 0.6 to 1.2 eV off in separate checks of changing the contact, and on the other eleven it was 0.30 eV off, against 0.58 eV for predicting none, with barriers that were 0.16 eV too low on average, and nearly 0.4 eV on ZnS, ZnTe and CdTe. The difference between two contacts on one III–V crystal was worse than predicting none, and so was that between two nitrides or other such compounds on Si or Ge. On Ge, counting a later comparison, six of the seven contacts that were calculated under 0.35 eV measure 0.49 to 0.60. The ordered alloys, InAs, GaSb, AlSb, AlP, BP, BAs, BeTe, CdSe, the polar faces of CdS, compound contacts on any of these but Si and Ge, hole barriers, interface energies and the effect of changing the face are unchecked.", "properties": {"electron barrier": {"bar": "missed, with an error in a change of 0.42 eV, against a bar of 0.40 and 1.50 for predicting no change, once two partly finished cases are counted", "least_change_taken_as_resolved": "0.45 eV"}}, "failed": {"a barrier's change between two contacts on one III–V crystal": "an error in a change of 0.22 eV, against a bar of 0.40 and 0.17 for predicting no change", "a barrier's change between two nitrides or other such compounds on Si or Ge": "an error in a change of 0.36 eV, against a bar of 0.40 and 0.26 for predicting no change"}}, "notes": ["arsenic's chemical potential is against its layers as r²SCAN relaxed them, which lie much further apart than in grey arsenic", "every interface is clean and at 0 K; the search lets the outer 3 to 4 Å of each crystal mix, which for a reactive metal can take up most or all of the contact, as that may be only 11 Å thick", "the search is short and can miss the lowest arrangement, and the barriers have no image lowering or band bending", "the k-mesh is shifted to leave out the zone's centre, so states at a band's very edge aren't sampled; a negative barrier means that the Fermi level lies in the band, and its size is rough", "VASP supplied the band edges' small steps from the k-mesh to the true extrema, and the spin–orbit shift"], "caution": "Some of these results are doubtful; see the notes after them.", "electron_barrier_eV": 1.42, "hole_barrier_eV": 0.34, "hse06_band_gap_eV": 1.76, "interface_energy_J_per_m2": -0.3, "interface_energy_with_no_reservoir_J_per_m2": -0.3, "values_are": "means over the cells", "cells_without_a_result": 0, "barrier_standard_error_eV": 0.14, "barrier_standard_error_is": "from the 0.14 eV by which such a contact's cells usually scatter", "chemical_potentials_against_the_elements_eV": {"B": -0.1, "As": -0.1, "Rh": 0.0}, "cells": [{"contact_face": "(100)", "contact_strains_percent": [-0.4, -0.4], "area_angstrom2": 57.3, "formula": "As48B48Rh55", "electron_barrier_eV": 1.42, "hole_barrier_eV": 0.34, "interface_energy_J_per_m2": -0.3, "k_mesh": [4, 4, 1], "largest_force_eV_per_angstrom": 0.078, "relaxation_settled": true, "thickest_mixed_layer_angstrom": 2.1, "contact_atoms": 55, "contact_atoms_over_3.6_angstrom_from_the_semiconductors": 15, "structure_from_the_learned_potential": {"lattice_angstrom": [[3.384, 6.769, 0.0], [-6.769, 3.384, 0.0], [-1.912, -2.836, 36.064]], "species": ["Rh", "Rh", "Rh", "Rh", "Rh", "Rh", "Rh", "Rh", "B", "B", "B", "B", "As", "Rh", "Rh", "Rh", "Rh", "Rh", "Rh", "Rh", "As", "As", "As", "As", "As", "B", "B", "B", "B", "B", "As", "As", "As", "As", "As", "B", "B", "B", "B", "B", "As", "As", "As", "As", "As", "B", "B", "B", "B", "B", "As", "As", "As", "As", "As", "B", "B", "B", "B", "B", "As", "As", "As", "As", "As", "B", "B", "B", "B", "B", "As", "As", "As", "As", "As", "B", "B", "B", "B", "B", "As", "As", "As", "As", "As", "B", "B", "B", "B", "B", "As", "As", "As", "As", "As", "B", "B", "B", "B", "B", "As", "As", "As", "As", "As", "Rh", "Rh", "Rh", "Rh", "Rh", "Rh", "Rh", "Rh", "As", "As", "B", "B", "B", "B", "Rh", "Rh", "Rh", "Rh", "Rh", "Rh", "Rh", "Rh", "Rh", "Rh", "Rh", "Rh", "Rh", "Rh", "Rh", "Rh", "Rh", "Rh", "Rh", "Rh", "Rh", "Rh", "Rh", "Rh", "Rh", "Rh", "Rh", "Rh", "Rh", "Rh", "Rh", "Rh"], "cartesian_positions_angstrom": [[-2.616, 7.675, -13.576], [-1.778, 5.151, -13.559], [1.597, 3.492, -13.53], [0.742, 6.048, -13.446], [-0.928, 2.609, -13.416], [-0.072, 0.087, -13.387], [-4.295, 4.368, -13.245], [-3.47, 1.796, -13.162], [-0.964, 6.741, -12.325], [-5.194, 2.703, -12.303], [0.697, 1.913, -12.24], [-2.296, 3.567, -12.191], [2.115, 5.126, -11.672], [-4.48, 6.11, -11.028], [-2.329, 7.919, -10.98], [-1.853, 5.286, -10.952], [-0.43, 3.041, -10.735], [0.45, 6.776, -10.737], [-3.701, 3.217, -10.722], [0.108, 0.264, -10.708], [-0.008, 4.953, -9.137], [-3.493, 4.992, -9.04], [0.026, 8.393, -8.962], [-3.28, 8.678, -8.91], [-0.041, 1.701, -8.846], [1.71, 5.055, -7.856], [-1.707, 5.079, -7.858], [-5.095, 5.083, -7.722], [-1.64, 8.482, -7.718], [-1.724, 1.686, -7.713], [-1.699, 6.751, -6.611], [-1.707, 3.409, -6.59], [1.671, 6.74, -6.589], [-5.06, 6.789, -6.591], [-5.05, 3.394, -6.532], [-0.014, 6.751, -5.389], [-3.37, 3.404, -5.355], [-3.376, 6.771, -5.387], [-6.778, 3.373, -5.382], [0.001, 3.401, -5.399], [-3.381, 1.688, -4.193], [-3.382, 5.089, -4.177], [-3.381, 8.458, -4.186], [-0.005, 1.698, -4.2], [-0.002, 5.076, -4.185], [1.692, 5.077, -2.992], [-1.692, 1.692, -2.992], [-1.692, 5.077, -2.992], [-1.692, 8.461, -2.992], [-5.077, 5.077, -2.992], [1.692, 6.769, -1.795], [-1.692, 3.384, -1.795], [-1.692, 6.769, -1.795], [-5.077, 3.384, -1.795], [1.692, 3.384, -1.795], [-3.384, 6.769, -0.598], [-6.769, 3.384, -0.598], [0.0, 3.384, -0.598], [0.0, 6.769, -0.598], [-3.384, 3.384, -0.598], [-3.384, 8.461, 0.598], [0.0, 1.692, 0.598], [0.0, 5.077, 0.598], [-3.384, 1.692, 0.598], [-3.384, 5.077, 0.598], [-1.692, 5.077, 1.795], [-1.692, 8.461, 1.795], [-5.077, 5.077, 1.795], [1.692, 5.077, 1.795], [-1.692, 1.692, 1.795], [-1.692, 6.769, 2.992], [-5.077, 3.384, 2.992], [-5.077, 6.769, 2.992], [1.692, 6.769, 2.992], [-1.692, 3.384, 2.992], [0.003, 3.384, 4.189], [-0.005, 6.766, 4.189], [-3.386, 3.382, 4.183], [-3.385, 6.768, 4.193], [-3.384, 10.152, 4.182], [-0.003, 5.075, 5.391], [-3.392, 1.694, 5.381], [-3.388, 5.068, 5.383], [-3.378, 8.47, 5.384], [0.006, 1.686, 5.378], [-1.691, 1.698, 6.55], [1.704, 5.085, 6.574], [-5.077, 5.045, 6.585], [-1.708, 5.072, 6.587], [-1.694, 8.471, 6.596], [-5.064, 6.749, 7.734], [1.696, 6.802, 7.753], [-1.719, 3.363, 7.768], [-1.701, 6.778, 7.778], [-5.066, 3.372, 7.854], [-0.003, 3.408, 8.876], [0.019, 6.807, 8.927], [-3.402, 6.708, 8.96], [3.337, 6.782, 9.006], [-3.347, 3.338, 9.073], [0.04, 5.094, 10.024], [0.09, 1.808, 10.148], [-3.596, 8.406, 10.159], [-3.235, 5.058, 10.235], [-0.066, 8.372, 10.27], [-1.941, 8.078, 11.862], [-4.994, 5.181, 11.863], [-1.351, 5.453, 11.88], [3.026, 6.794, 11.93], [1.362, 4.671, 11.99], [-0.711, 2.707, 12.303], [0.599, 7.723, 12.528], [-2.946, 3.709, 13.027], [-3.564, 6.618, 13.097], [-5.222, 3.187, 13.293], [1.788, 6.124, 13.468], [-0.418, 4.47, 13.518], [-0.983, 7.373, 13.844], [0.454, 2.393, 13.975], [-1.901, 5.655, 14.653], [1.374, 4.18, 14.684], [-0.345, 0.596, 14.746], [-2.764, 8.207, 14.761], [-4.561, 4.993, 14.819], [-1.19, 3.161, 15.0], [0.546, 6.607, 15.052], [-3.667, 2.322, 15.097], [-3.697, 6.57, 16.867], [-2.848, 4.064, 16.916], [-0.311, 4.878, 16.886], [0.549, 2.341, 16.836], [-5.401, 3.202, 16.853], [-1.204, 7.407, 16.903], [-1.982, 1.464, 16.924], [2.261, 5.704, 16.9], [-4.549, 4.89, 18.762], [-3.714, 2.339, 18.773], [-1.167, 3.171, 18.779], [-0.303, 0.643, 18.771], [-2.856, 8.255, 18.773], [-2.017, 5.714, 18.782], [0.519, 6.553, 18.788], [1.378, 4.026, 18.763], [-5.391, 3.169, 20.661], [-1.179, 7.393, 20.661], [-2.01, 1.484, 20.688], [2.238, 5.708, 20.654], [-3.679, 6.588, 20.704], [-2.83, 4.048, 20.653], [-0.319, 4.889, 20.708], [0.532, 2.36, 20.632]]}, "structure_relaxed_in_r2scan": {"lattice_angstrom": [[3.384, 6.769, 0.0], [-6.769, 3.384, 0.0], [-1.91, -2.851, 36.042]], "species": ["Rh", "Rh", "Rh", "Rh", "Rh", "Rh", "Rh", "Rh", "B", "B", "B", "B", "As", "Rh", "Rh", "Rh", "Rh", "Rh", "Rh", "Rh", "As", "As", "As", "As", "As", "B", "B", "B", "B", "B", "As", "As", "As", "As", "As", "B", "B", "B", "B", "B", "As", "As", "As", "As", "As", "B", "B", "B", "B", "B", "As", "As", "As", "As", "As", "B", "B", "B", "B", "B", "As", "As", "As", "As", "As", "B", "B", "B", "B", "B", "As", "As", "As", "As", "As", "B", "B", "B", "B", "B", "As", "As", "As", "As", "As", "B", "B", "B", "B", "B", "As", "As", "As", "As", "As", "B", "B", "B", "B", "B", "As", "As", "As", "As", "As", "Rh", "Rh", "Rh", "Rh", "Rh", "Rh", "Rh", "Rh", "As", "As", "B", "B", "B", "B", "Rh", "Rh", "Rh", "Rh", "Rh", "Rh", "Rh", "Rh", "Rh", "Rh", "Rh", "Rh", "Rh", "Rh", "Rh", "Rh", "Rh", "Rh", "Rh", "Rh", "Rh", "Rh", "Rh", "Rh", "Rh", "Rh", "Rh", "Rh", "Rh", "Rh", "Rh", "Rh"], "cartesian_positions_angstrom": [[-2.599, 7.712, -13.584], [-1.765, 5.182, -13.513], [1.592, 3.506, -13.48], [0.736, 6.078, -13.459], [-0.924, 2.643, -13.419], [-0.064, 0.121, -13.383], [-4.282, 4.386, -13.258], [-3.446, 1.824, -13.171], [-0.975, 6.761, -12.31], [-5.174, 2.707, -12.323], [0.701, 1.933, -12.23], [-2.27, 3.573, -12.146], [2.169, 5.158, -11.732], [-4.435, 6.104, -11.019], [-2.309, 7.923, -10.988], [-1.868, 5.291, -10.907], [-0.406, 3.046, -10.738], [0.449, 6.755, -10.753], [-3.726, 3.243, -10.72], [0.135, 0.27, -10.705], [0.004, 4.944, -9.135], [-3.525, 4.999, -9.008], [0.013, 8.385, -8.98], [-3.28, 8.645, -8.912], [-0.046, 1.704, -8.846], [1.706, 5.048, -7.857], [-1.708, 5.076, -7.877], [-5.114, 5.073, -7.705], [-1.64, 8.47, -7.72], [-1.733, 1.683, -7.731], [-1.703, 6.746, -6.604], [-1.707, 3.403, -6.594], [1.666, 6.734, -6.592], [-5.062, 6.784, -6.58], [-5.059, 3.382, -6.524], [-0.015, 6.745, -5.39], [-3.372, 3.404, -5.357], [-3.379, 6.765, -5.382], [-6.783, 3.365, -5.382], [-0.003, 3.399, -5.398], [-3.382, 1.686, -4.193], [-3.382, 5.085, -4.175], [-3.384, 8.454, -4.183], [-0.006, 1.692, -4.2], [-0.004, 5.073, -4.184], [1.692, 5.077, -2.992], [-1.692, 1.692, -2.992], [-1.692, 5.077, -2.992], [-1.692, 8.461, -2.992], [-5.077, 5.077, -2.992], [1.692, 6.769, -1.795], [-1.692, 3.384, -1.795], [-1.692, 6.769, -1.795], [-5.077, 3.384, -1.795], [1.692, 3.384, -1.795], [-3.384, 6.769, -0.598], [-6.769, 3.384, -0.598], [0.0, 3.384, -0.598], [0.0, 6.769, -0.598], [-3.384, 3.384, -0.598], [-3.384, 8.461, 0.598], [0.0, 1.692, 0.598], [0.0, 5.077, 0.598], [-3.384, 1.692, 0.598], [-3.384, 5.077, 0.598], [-1.692, 5.077, 1.795], [-1.692, 8.461, 1.795], [-5.077, 5.077, 1.795], [1.692, 5.077, 1.795], [-1.692, 1.692, 1.795], [-1.692, 6.769, 2.992], [-5.077, 3.384, 2.992], [-5.077, 6.769, 2.992], [1.692, 6.769, 2.992], [-1.692, 3.384, 2.992], [0.003, 3.385, 4.188], [-0.007, 6.768, 4.189], [-3.387, 3.384, 4.183], [-3.386, 6.769, 4.191], [-3.384, 10.154, 4.18], [-0.006, 5.076, 5.39], [-3.397, 1.696, 5.378], [-3.392, 5.068, 5.384], [-3.38, 8.472, 5.381], [0.0, 1.687, 5.374], [-1.698, 1.7, 6.545], [1.702, 5.088, 6.57], [-5.084, 5.051, 6.584], [-1.712, 5.073, 6.586], [-1.699, 8.472, 6.596], [-5.068, 6.755, 7.732], [1.688, 6.806, 7.746], [-1.723, 3.361, 7.764], [-1.71, 6.776, 7.775], [-5.076, 3.376, 7.847], [-0.004, 3.408, 8.878], [0.01, 6.802, 8.932], [-3.409, 6.72, 8.973], [3.325, 6.783, 9.013], [-3.36, 3.346, 9.074], [0.024, 5.091, 10.026], [0.085, 1.812, 10.149], [-3.593, 8.414, 10.161], [-3.24, 5.056, 10.233], [-0.09, 8.374, 10.266], [-1.934, 8.082, 11.891], [-4.989, 5.166, 11.881], [-1.357, 5.422, 11.889], [3.028, 6.804, 11.948], [1.384, 4.661, 11.979], [-0.699, 2.704, 12.31], [0.608, 7.731, 12.508], [-2.935, 3.659, 12.998], [-3.569, 6.62, 13.121], [-5.233, 3.177, 13.327], [1.779, 6.129, 13.461], [-0.4, 4.506, 13.549], [-0.962, 7.376, 13.822], [0.445, 2.379, 13.985], [-1.908, 5.663, 14.65], [1.398, 4.173, 14.69], [-0.362, 0.592, 14.765], [-2.752, 8.211, 14.809], [-4.559, 4.974, 14.817], [-1.173, 3.175, 14.992], [0.544, 6.601, 15.045], [-3.651, 2.319, 15.092], [-3.689, 6.564, 16.852], [-2.829, 4.071, 16.915], [-0.304, 4.892, 16.886], [0.558, 2.353, 16.858], [-5.38, 3.208, 16.867], [-1.185, 7.415, 16.899], [-1.97, 1.477, 16.915], [2.266, 5.699, 16.896], [-4.528, 4.894, 18.764], [-3.684, 2.345, 18.762], [-1.139, 3.186, 18.765], [-0.292, 0.644, 18.762], [-2.834, 8.266, 18.769], [-1.993, 5.732, 18.787], [0.539, 6.564, 18.763], [1.401, 4.034, 18.762], [-5.385, 3.173, 20.661], [-1.171, 7.404, 20.666], [-1.999, 1.481, 20.658], [2.245, 5.724, 20.648], [-3.669, 6.593, 20.678], [-2.817, 4.036, 20.64], [-0.3, 4.889, 20.681], [0.537, 2.349, 20.641]]}}], "notes_on_the_results": {"notes": ["in its cell the two crystals have mixed, so the interface isn't abrupt: the barrier there is that of the mixed layer found, and not of the contact's own crystal and face, and the interface energy includes the heat of that reaction, as far as this thin cell and short search let it go"]}, "run_times": ["structure search with the learned potential PET-MAD, 5 runs (147 to 179 atoms): 821 to 1,186 s each on 16 vCPUs (AMD EPYC).", "r²SCAN relaxation in our DFT code (151 atoms): 134 s on 16 vCPUs (AMD EPYC).", "r²SCAN single point in our DFT code (151 atoms): 1,233 s on 16 vCPUs (AMD EPYC)."]}